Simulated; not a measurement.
{"formula": "Cu2ZnSnSe4", "space_group": "I-4", "property": "spin–orbit splittings at the band edges", "method": {"name": "r²SCAN with spin–orbit coupling", "program": "dft", "known_error": "In our tests on 11 semiconductors with no atom heavier than tellurium, r²SCAN's split-off energies were typically 5% under the measured ones (in Carrier and Wei, arXiv:cond-mat/0403409), while its gaps are usually too narrow, and its spin splittings have had only one test against measurement (Sakano et al., arXiv:1205.3005)."}, "notes": ["The bands, and so the gap, were made self-consistent with spin–orbit coupling, with no atom moved.", "The remaining notes are on the crystal's structure and ground state.", "r²SCAN puts Cu's and Ag's filled d levels too high, so such a compound's gap is typically 0.6 to 1.1 eV too narrow, and can close."], "structure": {"cell": {"a": 5.7, "c": 11.378}, "sites": [["Cu", "2a", 0, 0, 0], ["Cu", "2c", 0, 0.5, 0.25], ["Zn", "2b", 0, 0, 0.5], ["Sn", "2d", 0, 0.5, 0.75], ["Se", "8g", 0.2333, 0.259, 0.1201]], "relaxed_in": "r²SCAN", "starting_structure": "a calculated one from the Materials Project"}, "values": {"r²SCAN_gap_without_the_coupling_eV": 0.08, "r²SCAN_gap_with_the_coupling_eV": 0.0}, "measured": ["The measured band gap is 0.98 eV, at an unstated temperature, by diffuse reflectance, taken here to be of the form with space group I-4 (Gong et al., Physica Status Solidi (C), 2015).", "A measured gap includes the effects of vibrations and of spin–orbit coupling, which usually narrow it, and an optical one is lower again by the exciton's binding. Where the gap is indirect, a value that isn't said to be direct or indirect may be the lowest direct gap.", "Measured: band gap 1.0 eV (kesterite, approximate value).", "Measured: band gap 1.0 eV."], "ground_state": {"method": "r²SCAN", "program": "dft", "energy_above_hull_meV_per_atom": 6, "magnetic_order": "none"}, "notes_on_the_results": {"notes": ["With the coupling any gap is under 0.05 eV in this functional, so there are no band edges to tell of.", "HSE06 with the coupling keeps a gap, of 0.70 eV."]}, "run_times": {"this_property": ["r²SCAN+SOC single point with band energies (8 atoms, 128 k-points, with a search for the band edges): 80 s on 16 vCPUs (AMD EPYC)."]}}